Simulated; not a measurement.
{"formula": "TiCoPtZn", "space_group": "F-43m", "property": "optical response and colour of a metal", "method": {"name": "r²SCAN", "program": "dft", "known_error": "In our tests on 21 metals, its reflectance near 633 nm missed the measured one by 4 percentage points in the median, but by 19 to 28 in copper, TiN and AuAl₂, and in an earlier test by 38 in VN."}, "notes": ["The spectrum is that of independent particles, without local fields or spin–orbit coupling. The free electrons' damping isn't calculated, but taken as 0.1 eV. The transitions between bands are smeared by 0.1 eV, and their lifetimes, which would smooth peaks and dips, are left out.", "A reflectance is a flat surface's at normal incidence, and the colour is that of its mirror reflection in daylight. They and ε are means over polarisations. The film is free-standing and has that mean ε, and the sunlight is AM1.5G. The sphere is far smaller than the wavelength, and a value for a range is a mean over photon energy.", "These are the figures of the magnetic order that is given, and can change much with that order. The plasma energy and colour can be far off if the moments are false. Its magnetic order, with its orbitals, has less symmetry than the structure, and so adds to any difference between polarisations. Domains, or warmth, would average that part out.", "The lowest plasmon is taken as the first energy at which ε₁ rises through zero with an ε₂ under 2, or under 5 if that zero is sharp. The strongest peak of energy loss can lie far higher. Over 8 eV ε₁ often grazes zero, so the plasmon can be many eV wide, and another zero could have counted. Its energy hasn't been tested against measurement.", "The remaining notes are on the crystal's structure and ground state.", "r²SCAN can give a metal moments that are too large, or that the real one lacks, and can choose the wrong order."], "caution": "The crystal's structure or ground state is in some doubt; see the notes after the results.", "values": {"unscreened_plasma_energy_of_free_electrons_eV": 3.36, "lowest_plasmon_eV": 14.59, "interband_onset_eV": null, "reflectance_percent": {"450 nm": 56, "550 nm": 55, "633 nm": 53, "650 nm": 53}, "permittivity_at_633_nm": {"ε1": 13, "ε2": 26}, "interband_ε2": {"0.5 eV": 50, "0.75 eV": 17, "1 eV": 18, "1.25 eV": 18, "1.5 eV": 19, "2 eV": 26, "3 eV": 19, "5 eV": 9.2}, "colour_CIELAB": {"L*": 79, "a*": -1, "b*": -1, "C*": 1}, "sunlight_absorbed_by_an_opaque_piece_percent": 47, "daylight_through_a_10_nm_film_percent": 16, "width_of_hyperbolic_range_eV": null, "absorption_of_a_small_sphere_in_water_um2_per_um3": {"400 to 700 nm": 9.7, "700 to 1350 nm": 3.9}, "mean_interband_ε2_from_800_to_2500_nm": 22}, "structure": {"cell": {"a": 6.035}, "sites": [["Ti", "4a", 0, 0, 0], ["Co", "4c", 0.25, 0.25, 0.25], ["Pt", "4d", 0.75, 0.75, 0.75], ["Zn", "4b", 0.5, 0.5, 0.5]], "relaxed_in": "r²SCAN", "starting_structure": "a calculated one from the Alexandria database"}, "ground_state": {"method": "r²SCAN", "program": "dft", "energy_above_hull_meV_per_atom": 0, "magnetic_order": "antiferromagnetic"}, "notes_on_the_results": {"notes": ["The free electrons' plasma energy is 3.36 eV (3.4 at 33° from a, 3.4 at 33° from b and 3.2 along c). The mean ε₁ first rises through zero at 0.82 eV, but with an ε₂ of 16 that is too damped to count as a plasmon. The lowest zero that is sharp, or has little loss, is the plasmon at 14.59 eV.", "Up to 8 eV, the mean ε₂ of the transitions between bands has local peaks of 28 at 2.3 eV and 7.7 at 7.1 eV. It is already over 1 at 0.3 eV, the lowest energy that is looked at, so no onset is given. A clear window, in which it stays under 1 just above the plasmon, is looked for only where the plasmon lies under 5 eV.", "Between 0.5 and 5 eV, a small sphere of it in water absorbs with its most prominent peak at 0.81 eV, where its cross-section for each volume is 5.4 μm² per μm³ and ε is 0.15 + 13i for the polarisation that absorbs most. By 5 eV that cross-section has risen further, to 53. The sphere's plasmon needs ε₁ near −3.5 and a small ε₂.", "From 2.96 eV to 3.06 eV, ε₁ is negative for one polarisation and positive for another, and that is the widest of several such stretches. But to count as hyperbolic it has to be larger in size than ε₂ in both, and no such range is 0.05 eV wide. Within that stretch it comes nearest at 3.00 eV, where ε is −4.1 + 20i along c and 0.16 + 19i at 44° from b.", "The order of its spins splits polarisations that the structure makes alike, so its contrast between polarisations and any hyperbolic range may owe something to that order, and aren't given as values.", "The remaining notes are on the crystal's structure and ground state.", "The crystal's relaxation moved far from the starting structure.", "The crystal's relaxation began in space group I-4m2 with 4 atoms in the primitive cell, and ended within 0.03 Å of the higher symmetry of space group F-43m."]}, "run_times": {"this_property": ["r²SCAN single point with independent-particle optics (8 atoms, 768 k-points, 384-point k-mesh for the optics, 125 bands, k·p interpolation between the k-points, spin-polarised): 3.2 min on 4 vCPUs (AMD EPYC)."]}}